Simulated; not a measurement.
{"formula": "La4O4Te3", "space_group": "Amm2", "property": "Bader charges", "method": {"name": "r²SCAN, with Bader's analysis of the density", "program": "our DFT code", "known_error": "In our tests on over 100 crystals, our DFT code's and VASP's mean charges of an element differed by 0.01 e in the median, and by about 0.3 e at most, in perchlorates, where our DFT code's match a calculation with all the electrons."}, "notes": ["Sites are numbered by element in the order of the structure's list, and are given only where an element's atoms differ by 0.05 e or more.", "A Bader charge is not an oxidation state: in a salt it's usually smaller, and in an alloy it also counts how the atoms share the space.", "Our own script averages the atoms' charges, and gives any maximum of the density on a bond between two like atoms of a non-metal or metalloid to those atoms.", "The values leave out spin–orbit coupling.", "The remaining notes are on the crystal's structure and ground state.", "The gap in r²SCAN is typically 20 to 30% too narrow, by our tests."], "structure": {"cell": {"a": 8.969, "b": 4.198, "c": 13.745}, "sites": [["La", "2a", 0, 0, 0], ["La", "2b", 0.5, 0, 0.0188], ["La", "4c", 0.2382, 0, 0.6682], ["O", "2a", 0, 0, 0.5766], ["O", "2b", 0.5, 0, 0.607], ["O", "4c", 0.2442, 0, 0.083], ["Te", "2a", 0, 0, 0.2975], ["Te", "4c", 0.3407, 0, 0.3543]], "relaxed_in": "r²SCAN", "starting_structure": "a calculated one from the Alexandria database"}, "values": {"mean_charges_e": {"La": 2.02, "O": -1.37, "Te": -0.86}, "charges_of_unlike_sites_e": {"La1": 2.06, "La2": 1.99, "La3": 2.01, "Te1": -1.06, "Te2": -0.76}, "mean_basin_volumes_Å3": {"La": 20.5, "O": 15.1, "Te": 38.8}}, "ground_state": {"method": "r²SCAN", "program": "our DFT code", "energy_above_hull_meV_per_atom": 53, "magnetic_order": "none"}, "run_times": {"this_property": ["Our DFT code, r²SCAN single point with Bader charges (11 atoms, 144 k-points): 34 s on 4 vCPUs (AMD EPYC)."]}}